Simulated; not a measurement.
{"formula": "OsSi2", "space_group": "Cmce", "property": "effective masses", "method": {"name": "r²SCAN without spin–orbit coupling or phonons, as the bare bands' conductivity masses, averaged over each edge's carriers at 300 K", "program": "The DFT code and BoltzTraP2 26.3.1", "known_error": "We have no test on the edges of a gap that may lie between d levels, whose masses depend strongly on the functional."}, "notes": ["A carrier's mass is the harmonic mean over directions.", "The distance to the next band is the least at one k-point, among the states within 0.1 eV of the edge.", "Spin–orbit coupling on its heavy atoms can change the masses markedly.", "Coordinates of k are in the reciprocal axes of the conventional cell.", "The remaining notes are on the crystal's structure and ground state.", "In an intermetallic compound, boride, carbide or silicide of a transition metal, the gap in r²SCAN can be too wide as well as too narrow."], "values": {"electron_mass_mₑ": 0.51, "electron_masses_by_direction_mₑ": {"along b": 0.4, "along a": 0.46, "along c": 0.82}, "electron_density_of_states_mass_mₑ": 0.61, "effective_density_of_conduction_states_at_300_K_per_cm3": 1.2e+19, "conduction_bottom_at": "Γ", "distance_to_the_next_conduction_band_eV": 0.19, "hole_mass_mₑ": 0.54, "hole_masses_by_direction_mₑ": {"along b": 0.45, "along c": 0.6, "along a": 0.6}, "hole_density_of_states_mass_mₑ": 0.86, "effective_density_of_valence_states_at_300_K_per_cm3": 2e+19, "valence_top_at": "near k = (0, 0, 0.32)", "distance_to_the_next_valence_band_eV": 0.07}, "structure": {"cell": {"a": 10.17, "b": 8.108, "c": 8.222}, "sites": [["Os", "8d", 0.2155, 0, 0], ["Os", "8f", 0, 0.189, 0.1828], ["Si", "16g", 0.127, 0.0519, 0.7247], ["Si", "16g", 0.1279, 0.2225, 0.4423]], "relaxed_in": "r²SCAN", "starting_structure": "a calculated one from the Materials Project"}, "ground_state": {"method": "r²SCAN", "program": "dft", "energy_above_hull_meV_per_atom": 0, "magnetic_order": "none"}, "run_times": {"this_property": ["r²SCAN single point with band energies, 6 runs (24 atoms, 32 k-points): from 12 s (bands at 36 k-points) to 34 s (bands at 253 k-points) on 16 vCPUs (AMD EPYC), summing to 2.6 min.", "r²SCAN single point with band energies (24 atoms, 32 k-points, bands at 1 k-point): 11 s on 4 vCPUs (AMD EPYC).", "BoltzTraP2, band interpolation and Boltzmann transport (24 atoms, 5 bands, 586 irreducible k-points): 11 s on 4 vCPUs (Intel Xeon).", "Together these used 43 vCPU-minutes."]}}